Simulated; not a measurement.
{"formula": "Al8SbAs7", "space_group": "F-43m", "property": "point defect", "of": {"defect": "Sb on Al's site", "site": ["Al", "16e", 0.6246, 0.6246, 0.6246]}, "method": {"name": "r²SCAN supercell at one k-point, searched from several starting structures in PBEsol, corrected for its size, and set against HSE06's band edges, with the energies of the states that are stable or nearly so from a larger supercell of 128 atoms", "program": "VASP 6.6.1, with our DFT code for the band edges and the permittivity, and pydefect 0.10.1 for the correction", "known_error": "This sort of defect wasn't checked systematically, but donors' levels deeper than 0.1 eV were 0.4 eV from measured ones on average, and anion vacancies' 0.6 eV; formation energies were 0.5 eV off for Schottky and Frenkel pairs, nearly all in halides, and a like calculation of neutral oxygen vacancies was 0.8 eV off; those tests had no larger supercell."}, "notes": ["Only the nearest neighbours are listed, so longer bonds may be left out. An element's sites are numbered in the order in which the structure lists them.", "The remaining notes are on the crystal's structure and ground state.", "The gap in r²SCAN is typically 20 to 30% too narrow, by our tests.", "With spin–orbit coupling a gap in r²SCAN is usually too narrow, so it needn't be nearer the real one than the gap without."], "caution": "Some of these results are doubtful; see the notes after them.", "structure": {"cell": {"a": 11.485}, "sites": [["Al", "16e", 0.13, 0.13, 0.13], ["Al", "16e", 0.6246, 0.6246, 0.6246], ["Sb", "4a", 0, 0, 0], ["As", "4b", 0.5, 0.5, 0.5], ["As", "24g", 0.5004, 0.25, 0.25]], "relaxed_in": "r²SCAN", "starting_structure": "an ordered model of a disordered alloy, made by putting other elements into a structure from the Materials Project or the Crystallography Open Database and relaxing it with the learned potential PET-OMat"}, "values": {"host_band_gap_eV": 1.65, "stable_charges": [2, 1, 0], "further_charges_may_be_stable": true, "transition_levels": [{"charges": "+2/+1", "above_valence_band_eV": 0.51, "below_conduction_band_eV": 1.15}, {"charges": "+1/0", "above_valence_band_eV": 1.02, "below_conduction_band_eV": 0.63}], "formation_energy_with_fermi_level_at_valence_band_top_eV": {"+2": 0.67, "+1": 1.18, "0": 2.2}, "formation_energy_with_fermi_level_in_mid_gap_eV": 2.01, "growth_for_these_energies": {"favours_the_defect": "most", "chemical_potentials_from_elements_at_0_K_eV": {"Sb": 0.0, "Al": -0.54}, "in_equilibrium_with": ["the phases into which the crystal would decompose, in its place", "elemental Sb", "solid AlAs from the Materials Project"]}, "opposite_growth": {"chemical_potentials_from_elements_at_0_K_eV": {"Sb": -0.54, "Al": 0.0}, "in_equilibrium_with": ["the phases into which the crystal would decompose, in its place", "elemental Al", "solid AlAs from the Materials Project"], "adds_to_formation_energy_eV": 1.08}, "unpaired_electrons": {"+2": 0, "+1": 1, "0": 0}, "capture_of_a_carrier": {"charge_before": 0, "captures": "hole", "zero_phonon_line_eV": 1.02, "relaxation_energy_eV": 0.23, "mean_phonon_energy_meV": 27, "huang_rhys_factor": 8.4, "classical_barrier_to_nonradiative_capture_eV": 0.68, "emission_peak_if_radiative_eV": 0.79, "emission_width_at_300_K_eV": 0.27}}, "ground_state": {"method": "r²SCAN", "program": "our DFT code", "energy_above_hull_meV_per_atom": 20, "magnetic_order": "none"}, "notes_on_the_results": {"notes": ["Charges from +2 to 0 were calculated, in a supercell of 64 atoms whose images lie 11.5 Å apart. There, at one mean-value k-point, away from Γ, VASP relaxed 27 defect structures with PBEsol, and then, with r²SCAN, the best at each charge that the defect held. A relaxation stops, often at its first step in the second functional, once it is predicted to gain under 4 meV more in the first or 8 meV in the second, and that gain is counted. One that runs out of steps may have up to 50 meV left. The size correction (after Kumagai and Oba) uses a static permittivity of 10.5. Each of two sites of Al had its own search through the charges. The numbers here are for the site Al2, on which the defect costs least in r²SCAN, to within 0.05 eV, at a charge of 0.", "Aligned by the mean electrostatic potential, HSE06's valence-band top lies 0.23 eV below r²SCAN's, and its conduction-band bottom 0.05 eV above r²SCAN's, whose gap is 1.37 eV with the supercell's settings. These values leave out spin–orbit coupling, which narrows the ground state's gap by 0.12 eV. Unless it is said below, a deep level stays put while those edges move, so its depth changes by that edge's shift.", "With r²SCAN, VASP also relaxed the states that are stable or nearly so in a larger supercell, of 128 atoms whose images lie 16.2 Å apart, and corrected them likewise. That changed their energies by +0.02 eV at +2, 0.00 eV at +1 and +0.05 eV at 0. The results include those changes, while the structures, the relaxation that follows a capture and any other state's energy are the first cell's. Counting from the valence-band top, the first cell alone gave (+2/+1) at 0.53 eV; (+1/0) at 0.97 eV.", "At a charge of +2, it has 4 As at 2.65 Å, where Al had 4 As at 2.48 Å. At a charge of +1, with one unpaired electron and 84% of the atoms' spin on four As and one Sb, it has 4 As at 2.71 Å, where Al had 4 As at 2.48 Å. At a charge of 0, it has 4 As at 2.74 to 2.77 Å, where Al had 4 As at 2.48 Å, and lies 0.3 Å off the site.", "These energies put the crystal 20 meV per atom above its competing phases of other formulas, which is within the functional's error, so it is taken as level with them, which narrows the chemical potentials' range or fixes them.", "At a charge of 0 the defect can capture a hole from the valence-band top, which frees 1.02 eV. The atoms then move, by 3.9 amu^½ Å in mass-weighted distance, and give 0.23 eV to phonons, so the emission peaks at 0.79 eV. Of that relaxation, 0.02 eV is the correction for the cell's size, mostly for the ions' polarisation beyond it. The motion and its forces are only those within the cell. By the forces that set off that motion, the phonons' mean energy is 27 meV, and so the Huang–Rhys factor is 8.4. That makes the band 0.19 eV wide at half its height in the cold, and 0.27 eV at 300 K. The two states' parabolas cross 0.68 eV up, which is the classical barrier to capture without light. Any error in HSE06's gap passes into these energies. Stiff modes rule the phonons' mean energy, so the Huang–Rhys factor is a lower bound. In our tests in GaN, this method's emission peaks were 0.15 to 0.9 eV too low.", "No run was made at a negative charge, since the search stops where PBEsol shows no level of the defect's own for more electrons, so such a state isn't ruled out.", "The levels on the other site are only for information, and are from r²SCAN's energies in the first supercell, counted from HSE06's valence-band top. On Al1 it costs 0.12 eV less in mid-gap, and has (+2/+1) at 0.78 eV; (+1/0) at 1.14 eV.", "A separate search, for the crystal's doping limits, found this defect lower in the first supercell, with a formation energy at the valence-band top of 0.30 eV at a charge of +2, though perhaps on another site. So a stable charge or a level may be missing or wrong here."]}, "run_times": {"this_property": ["Our DFT code, r²SCAN single point (16 atoms, 3×3×3 k-mesh): 7 s on 4 vCPUs (AMD EPYC).", "Our DFT code, HSE06 single point (16 atoms, 4×4×4 k-mesh): 30 s on 16 vCPUs (AMD EPYC).", "Our DFT code, r²SCAN single point with band energies (16 atoms, 4×4×4 k-mesh, bands at 4 k-points): 11 s on 4 vCPUs (AMD EPYC).", "Our DFT code, r²SCAN DFPT Γ-point phonons, permittivity and Born charges with their ground state (16 atoms, 4×4×4 k-mesh, 4×4×4 k-mesh for the density and further k-points of its own for the field's response): 36 s on 16 vCPUs (AMD EPYC).", "pydefect, finite-size charge corrections, 27 runs: 2 to 3 s each on 4 vCPUs, summing to 62 s.", "Its runs, timed or not, include those on the perfect crystal, and any on an element, but not those behind its hull of competing phases."]}}